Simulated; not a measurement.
{"formula": "Tl2CaUSe4", "space_group": "P2/m", "property": "magnetic ground state among collinear orders", "method": {"name": "r²SCAN+rVV10", "program": "dft", "known_error": "On compounds of Ce, Yb and the actinides in our tests, it told rightly whether a magnet has a net moment or is an antiferromagnet in 29 of 41, and gave moments to 30 of 43 that have no magnetic order. Its competing phases and elements may have used any of our builds. Put on one zero, their energies agreed within 0.13 meV per atom in nine of ten, but about one magnetic run in fifty ended in another state."}, "notes": ["The moments are spins alone, and a site's is that within a sphere whose radius is about 0.4 of its atom's shortest bond.", "A label such as Se1 counts that element's sites, in the structure's order.", "The values with spin–orbit coupling rest on a further run, with no atom moved and the spins started along c. All the others leave it out. A small change in an actinide's spin doesn't show that the coupling matters little.", "A partly filled 5f shell has several states in r²SCAN, and a calculation can end in one that is up to 0.1 eV per atom above the lowest, with another gap and another ranking of the magnetic orders.", "The moments on uranium are the spins alone, without the orbital moment, which opposes the spin and is usually as large or larger. The real moments on uranium, and their order, may be quite different, or they may vanish.", "The fillings of the 5f orbitals in these states weren't compared, so some of the difference between them may not be a coupling of the spins.", "r²SCAN puts the filled 5f levels of uranium too high and the empty ones too low, so the real gap may be much wider than r²SCAN's.", "The ground state's two gaps alone don't show whether spin–orbit coupling has inverted the bands.", "With spin–orbit coupling a gap in r²SCAN+rVV10 is usually too narrow, unless the bands are inverted, so it needn't be nearer the real one than the gap without."], "caution": "Some of these results are doubtful; see the notes after them.", "values": {"magnetic_order": "ferromagnetic", "kind_of_order_is_decided_in_this_method": true, "net_moment_μB_per_formula_unit": 2.0, "magnetisation_T": 0.099, "site_moments_μB": {"U": 2.0, "Se1": -0.05, "Se2": -0.04}, "with_spin_orbit": {"sizes_of_spin_moments_μB": {"U": 1.88}, "net_spin_moment_μB_per_formula_unit": 1.91}, "without_it_on_the_same_k_points": {"sizes_of_spin_moments_μB": {"U": 2.0}, "net_spin_moment_μB_per_formula_unit": 2.0}, "list_of_orders": [{"order": "spins opposed in all of the U–U pairs at 4.24 Å, none at 7.22 Å and all at 8.02 Å", "energy_meV_per_magnetic_atom": -2.9}, {"order": "spins opposed in all of the U–U pairs at 4.24 Å, all at 7.22 Å and all at 8.02 Å", "energy_meV_per_magnetic_atom": -1.2}, {"order": "spins opposed in none of the U–U pairs at 4.24 Å, all at 7.22 Å and none at 8.02 Å", "energy_meV_per_magnetic_atom": -1.0}, {"order": "parallel spins", "energy_meV_per_magnetic_atom": 0}]}, "structure": {"cell": {"a": 7.223, "b": 4.245, "c": 8.016, "beta": 107.58}, "sites": [["Tl", "1a", 0, 0, 0], ["Tl", "1e", 0.5, 0.5, 0], ["Ca", "1f", 0, 0.5, 0.5], ["U", "1g", 0.5, 0, 0.5], ["Se", "2m", 0.2505, 0, 0.7067], ["Se", "2n", 0.2728, 0.5, 0.292]], "relaxed_in": "r²SCAN+rVV10", "starting_structure": "a calculated one from the Alexandria database"}, "ground_state": {"method": "r²SCAN+rVV10", "program": "dft", "energy_above_hull_meV_per_atom": 8}, "notes_on_the_results": {"notes": ["By their coarse meshes of k-points, the list's energies can be several meV off.", "This is the lowest state found from 11 collinear starts. The list's distances and energies, per U, are from rougher runs with fewer k-points, on the structure relaxed from parallel spins. With the two compared states relaxed and with the full k-points, the best other state lies 21 meV per U higher. The list leaves out further states, from +1.2 up."]}}